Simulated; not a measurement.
{"formula": "ZnSn2F6", "space_group": "P2_1/c", "property": "band gap", "method": {"name": "HSE06, without phonons or spin–orbit coupling, but for the values that name the coupling", "program": "dft", "known_error": "In our tests on ten ionic halides to which it gave 4 to 6 eV, HSE06 was 1.1 to 2.6 eV narrower than the measured band gap."}, "notes": ["The change that spin–orbit coupling makes to the gap is from HSE06 made self-consistent with it.", "Coordinates of k are in the reciprocal axes of the conventional cell."], "values": {"band_gap_eV": 5.12, "gap_type": "indirect", "valence_top_at": "zone-boundary point k = (0, 0.5, 0)", "conduction_bottom_at": "zone-boundary point k = (0.5, 0.5, −0.5)", "least_direct_gap_eV": 5.26, "least_direct_gap_at": "zone-boundary point k = (0.5, 0.5, −0.5)", "band_gap_with_spin_orbit_eV": 5.08, "least_direct_gap_with_spin_orbit_eV": 5.21}, "structure": {"cell": {"a": 5.561, "b": 7.785, "c": 9.165, "beta": 124.12}, "sites": [["Zn", "2a", 0, 0, 0], ["Sn", "4e", 0.2749, 0.1281, 0.7435], ["F", "4e", 0.1853, 0.11, 0.2384], ["F", "4e", 0.2889, 0.6965, 0.6062], ["F", "4e", 0.2969, 0.1322, 0.9807]], "relaxed_in": "r²SCAN", "starting_structure": "a calculated one from the Alexandria database"}, "ground_state": {"method": "r²SCAN", "program": "dft", "energy_above_hull_meV_per_atom": 19, "band_gap_eV": 4.4, "band_gap_with_spin_orbit_eV": 4.35, "magnetic_order": "none"}, "run_times": {"this_property": ["HSE06 single point with band energies, 2 runs (18 atoms): 18 s (12 k-points, bands at 1 k-point) and 36 s (16 k-points, bands at 6 k-points) on 16 vCPUs (AMD EPYC).", "HSE06+SOC single point with band energies (18 atoms, 12 k-points, bands at 1 k-point): 63 s on 32 vCPUs (AMD EPYC).", "Together these used 48 vCPU-minutes."]}}